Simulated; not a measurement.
{"formula": "Mg3Au2Pb", "space_group": "P4/mmm", "property": "relaxed structure and formation energy", "method": {"name": "r²SCAN", "program": "dft", "known_error": "On alloys and other crystals with few anions or none in our tests, it missed measured formation enthalpies by 0.05 eV per atom and volumes by 1.5% on average. Its competing phases and elements may have used any of our builds. Put on one zero, their energies agreed within 0.13 meV per atom in nine of ten, but about one magnetic run in fifty ended in another state."}, "notes": ["A learned potential took the relaxation's first steps, and DFT finished it. No distortion of lower symmetry was looked for, except any that an order of spins or orbitals brings, so the crystal may be unstable against one.", "The values with spin–orbit coupling rest on a further run, with no atom moved. All the others leave it out.", "The hull is built from a list of measured and predicted phases of these elements, in the same method. Most of those were relaxed by a learned potential and then loosely by DFT, which in a few left the potential's cell as it was.", "In our tests the cohesive energies of 22 transition metals missed by 0.4 eV per atom on average, and a compound carries its elements' errors in proportion.", "Without spin–orbit coupling, which lowers free atoms of Tl, Pb, Bi and Po, the cohesive energy is too high.", "The states at the Fermi level are averaged over about 0.1 eV.", "A label such as Mg1 counts that element's sites, in the structure's order.", "The formation energy is relative to hcp Mg, fcc Au and fcc Pb.", "Our list of phases has no other structure of this formula, so none was compared."], "values": {"formation_energy_eV_per_atom": -0.434, "energy_above_hull_meV_per_atom": 29, "cohesive_energy_eV_per_atom": 2.9, "band_gap_eV": 0.0, "states_at_fermi_level_per_eV_per_atom": 0.31, "unenhanced_sommerfeld_coefficient_mJ_per_K2_per_mol_of_atoms": 0.73, "density_g_per_cm3": 9.22, "volume_Å3_per_atom": 20.22, "magnetic_order": "none", "formation_energy_with_spin_orbit_eV_per_atom": -0.442, "band_gap_with_spin_orbit_eV": 0.0, "states_at_fermi_level_with_spin_orbit_per_eV_per_atom": 0.34, "dimensions_of_bonding": 3, "is_polar": false, "nearest_neighbours_Å": {"Mg–Au": 2.83, "Pb–Pb": 3.31}, "neighbours": {"Mg1": "8 Au at 2.84 Å and 6 Mg (2 at 3.19 and 4 at 3.31 Å)", "Mg2": "4 Au at 2.83 Å, 5 Mg (1 at 3.19 and 4 at 3.31 Å) and 4 Pb at 3.32 Å", "Au": "8 Mg (4 at 2.83 and 4 at 2.84 Å) and 5 Au (1 at 3.21 and 4 at 3.31 Å)", "Pb": "4 Pb at 3.31 Å and 8 Mg at 3.32 Å"}, "shortest_distances_of_other_pairs_Å": {"Au–Pb": 3.93}, "lowest_mixture_of_other_formulas": [{"formula": "Mg5Au3", "space_group": "I4/mcm", "share_of_atoms": 0.667, "formation_energy_eV_per_atom": -0.542, "structure_is_from": "Alexandria"}, {"formula": "MgAu", "space_group": "Pm-3m", "share_of_atoms": 0.167, "formation_energy_eV_per_atom": -0.61, "structure_is_from": "the Materials Project"}, {"formula": "Pb", "share_of_atoms": 0.167}], "energy_above_that_mixture_meV_per_atom": 29}, "structure": {"cell": {"a": 3.312, "c": 11.064}, "sites": [["Mg", "1a", 0, 0, 0], ["Mg", "2g", 0, 0, 0.2879], ["Au", "2h", 0.5, 0.5, 0.145], ["Pb", "1d", 0.5, 0.5, 0.5]], "relaxed_in": "r²SCAN", "before_relaxation": {"source": "a calculated one, made by putting other elements into a structure from the Materials Project or the Crystallography Open Database and relaxing it with the learned potential PET-OMat", "space_group": "P4/mmm", "cell": {"a": 3.345, "c": 11.12}, "sites": [["Mg", "1a", 0, 0, 0], ["Mg", "2g", 0, 0, 0.2863], ["Au", "2h", 0.5, 0.5, 0.1466], ["Pb", "1d", 0.5, 0.5, 0.5]]}}, "notes_on_the_results": {"notes": ["No lower state came from starting with parallel spins."]}, "run_times": {"relaxation_and_ground_state": ["The learned potential PET-MAD, first guess at the structure, which DFT may not use (6 atoms): 16 s on 4 vCPUs (AMD EPYC).", "r²SCAN single point, 5 runs (6 atoms): from 7 s (256 k-points, light settings) to 16 s (256 k-points, spin-polarised, light settings) on 4 vCPUs (Intel Xeon), summing to 55 s.", "r²SCAN relaxation (6 atoms, 324 k-points, 6 steps): 18 s on 4 vCPUs (Intel Xeon).", "r²SCAN single point with band energies (6 atoms, 392 k-points, bands at 164 k-points): 30 s on 4 vCPUs (Intel Xeon).", "r²SCAN single point with density of states (6 atoms, 144 k-points, 1,152-point k-mesh for the density of states): 15 s on 4 vCPUs (Intel Xeon).", "r²SCAN+SOC single point with density of states (6 atoms, 144 k-points, 1,152-point k-mesh for the density of states): 6 s on 16 vCPUs (AMD EPYC).", "Together these used 11 vCPU-minutes."]}}